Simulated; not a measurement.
{"formula": "NiCuGa6", "space_group": "Cmmm", "property": "orbital make-up of the electronic states", "method": {"name": "r²SCAN, with Löwdin's projections of the states", "program": "our DFT code", "known_error": "In our tests on 61 crystals, our DFT code and VASP agreed within 0.05 eV on a centre and 1 point on a share nine times in ten, but another choice of orbitals often changes a share by 10 to 60% of itself, and typically moves a centre by 0.1 eV, or by 0.3 for an early metal's d and 0.7 for a metal's p."}, "notes": ["Our DFT code projects the states on free atoms' orbitals, made orthogonal by Löwdin's method, and our own script averages over energy, so counts and shares are approximate.", "A shell's centre is the mean energy of the middle 80% of its filled states, over all its element's atoms, and its marks are the means around their 10% and 90% points. Its count includes its share of the bonds, so a formally empty shell has one too.", "Energies are from the Fermi level, and states are counted down to −12 eV, or −17 for Ga 4s and Ga 4p. A shell may have gaps between its marks, so its centre is a mean and needn't be a level. Weight in a distant band can pull a mark far out, and the centre too.", "Densities of states are of both spins, and are converged to about 5%, except beside narrow peaks and in dips. Those at the Fermi level are averaged over about 0.1 eV, so beside a steep edge they take in its tail.", "The rest of the states lies in shells that aren't named, such as most elements' outer s, or in no orbital, as between the atoms. Most metals' empty p shells aren't projected on, so their neighbours' counts and shares take in part of that weight."], "structure": {"cell": {"a": 4.06, "b": 11.619, "c": 5.453}, "sites": [["Ni", "2a", 0, 0, 0], ["Cu", "2d", 0, 0, 0.5], ["Ga", "4l", 0, 0.5, 0.2422], ["Ga", "8n", 0, 0.1828, 0.246]], "relaxed_in": "r²SCAN", "starting_structure": "a calculated one from the Alexandria database"}, "values": {"filled_shells": {"Ni 3d": {"electrons_per_atom": 8.9, "centre_eV": -2.48, "lower_mark_eV": -4.0, "upper_mark_eV": -1.2}, "Cu 3d": {"electrons_per_atom": 9.6, "centre_eV": -4.2, "lower_mark_eV": -5.3, "upper_mark_eV": -3.0}, "Ga 4s": {"electrons_per_atom": 1.1, "centre_eV": -6.56, "lower_mark_eV": -10.1, "upper_mark_eV": -2.1}, "Ga 4p": {"electrons_per_atom": 2.1, "centre_eV": -3.92, "lower_mark_eV": -8.8, "upper_mark_eV": -0.7}}, "states_at_the_fermi_level_per_eV_per_atom": 0.29, "mean_states_per_eV_per_atom_in_ranges_from_the_fermi_level": {"−1.5 to 0 eV": 0.4, "−0.3 to 0 eV": 0.3, "0 to 0.3 eV": 0.29, "0 to 1.5 eV": 0.31}, "shares_at_the_fermi_level_percent": {"Ga 4p": 66, "Ga 4s": 13, "Ni 3d": 13, "Cu 3d": 4, "the rest": 4}, "states_at_the_fermi_level_per_eV_per_atom_of_its_element": {"Ni 3d": 0.29, "Cu 3d": 0.09, "Ga 4s": 0.051, "Ga 4p": 0.26}}, "ground_state": {"method": "r²SCAN", "program": "our DFT code", "energy_above_hull_meV_per_atom": 57, "magnetic_order": "none"}, "notes_on_the_results": {"notes": ["Within 1.5 eV of the Fermi level the density of states, per eV and atom and averaged over about 0.1 eV, is highest (0.54) at the lower end of that range. Within 1.5 eV of the Fermi level it is lowest (0.26) at +0.45 eV.", "The remaining notes are on the crystal's structure and ground state.", "The crystal's relaxation began in space group C2/m with 8 atoms in the primitive cell, and ended within 0.03 Å of the higher symmetry of space group Cmmm."]}, "run_times": {"this_property": ["Our DFT code, r²SCAN single point with density of states (8 atoms, 567 k-points, 3,468-point k-mesh for the density of states): 27 s on 16 vCPUs (AMD EPYC)."]}}